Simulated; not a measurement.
{"formula": "PdAu3", "space_group": "Pm-3m", "property": "cell", "units": {"volume": "Å³ per atom", "a": "Å"}, "notes": ["A calculated cell leaves out zero-point and thermal expansion, unless its method names them.", "The starting structure is a calculated one from the Materials Project, with 4 atoms in the primitive cell.", "It usually exists as a random alloy. This is an ordered model of it, of the Cu₃Au type.", "A method without structure_from relaxed the crystal itself. Its time sums all of its runs on this crystal, with any search of magnetic orders. A method with structure_from starts from that ground state, whose runs its time leaves out, and so does one with relaxed_again_from, which then relaxes the crystal by its own method. Runs on elements and free atoms, which many crystals share, are mostly left out too. Machines differ, so like runs' times can differ severalfold. K-points are counted before symmetry."], "calculated": {"learned potentials": [{"method": "MACE-MPA-0 (a learned potential that was trained on PBE), at its own relaxed structure and not DFT's", "program": "UPET 0.3.1; MACE 0.3.16; ASE 3.30", "calculation": "a look by learned potentials", "values": {"volume": 17.34}, "vCPU_hours": 0.6, "longest_run": "The learned potentials MACE-MPA-0, PET-MAD, PET-OMat and PET-OMATPES, relaxation in each (28 atoms): 35 s on 4 vCPUs (AMD EPYC)", "time_is_shared_with": ["PET-MAD", "PET-OMATPES", "PET-OMat"]}, {"method": "PET-MAD (a learned potential that was trained on r²SCAN), at its own relaxed structure and not DFT's", "program": "UPET 0.3.1; MACE 0.3.16; ASE 3.30", "calculation": "a look by learned potentials", "values": {"volume": 17.08}, "vCPU_hours": 0.6, "longest_run": "The learned potentials MACE-MPA-0, PET-MAD, PET-OMat and PET-OMATPES, relaxation in each (28 atoms): 35 s on 4 vCPUs (AMD EPYC)", "time_is_shared_with": ["PET-OMATPES", "PET-OMat", "MACE-MPA-0"]}, {"method": "PET-OMat (a learned potential that was trained on PBE), at its own relaxed structure and not DFT's", "program": "UPET 0.3.1; MACE 0.3.16; ASE 3.30", "calculation": "a look by learned potentials", "values": {"volume": 17.2}, "vCPU_hours": 0.6, "longest_run": "The learned potentials MACE-MPA-0, PET-MAD, PET-OMat and PET-OMATPES, relaxation in each (28 atoms): 35 s on 4 vCPUs (AMD EPYC)", "time_is_shared_with": ["PET-MAD", "PET-OMATPES", "MACE-MPA-0"]}, {"method": "PET-OMATPES (a learned potential that was trained on r²SCAN), at its own relaxed structure and not DFT's", "program": "UPET 0.3.1; MACE 0.3.16; ASE 3.30", "calculation": "a look by learned potentials", "values": {"volume": 16.87}, "vCPU_hours": 0.6, "longest_run": "The learned potentials MACE-MPA-0, PET-MAD, PET-OMat and PET-OMATPES, relaxation in each (28 atoms): 35 s on 4 vCPUs (AMD EPYC)", "time_is_shared_with": ["PET-MAD", "PET-OMat", "MACE-MPA-0"]}], "the local density approximation": [{"method": "LDA", "program": "our DFT code", "values": {"volume": 15.89, "a": 3.991}, "vCPU_hours": 0.053, "longest_run": "Our DFT code, LDA relaxation (4 atoms, 3,456 k-points, 5 steps): 10 s on 4 vCPUs (Intel Xeon)"}], "GGAs": [{"method": "AM05", "program": "VASP 6.6.1", "values": {"volume": 16.26, "a": 4.022}}, {"method": "BLYP", "program": "our DFT code", "values": {"volume": 18.58, "a": 4.204}, "vCPU_hours": 0.05, "longest_run": "Our DFT code, BLYP relaxation (4 atoms, 2,916 k-points, 3 steps): 6 s on 4 vCPUs (AMD EPYC)"}, {"method": "PBE", "program": "VASP 6.6.1", "values": {"volume": 17.26, "a": 4.103}}, {"method": "PBE", "program": "our DFT code", "values": {"volume": 17.23, "a": 4.1}, "vCPU_hours": 0.049, "longest_run": "Our DFT code, PBE relaxation (4 atoms, 3,456 k-points, 4 steps): 7 s on 4 vCPUs (AMD EPYC)"}, {"method": "PBEsol", "program": "our DFT code", "values": {"volume": 16.32, "a": 4.027}, "vCPU_hours": 0.047, "longest_run": "Our DFT code, PBEsol relaxation (4 atoms, 3,456 k-points, 5 steps): 7 s on 4 vCPUs (AMD EPYC)"}, {"method": "PBEsol", "program": "VASP 6.6.1", "values": {"volume": 16.33, "a": 4.028}}, {"method": "revPBE", "program": "our DFT code", "values": {"volume": 17.59, "a": 4.129}, "vCPU_hours": 0.051, "longest_run": "Our DFT code, revPBE relaxation (4 atoms, 3,456 k-points, 4 steps): 7 s on 4 vCPUs (AMD EPYC)"}, {"method": "RPBE", "program": "our DFT code", "values": {"volume": 17.75, "a": 4.14}, "vCPU_hours": 0.056, "longest_run": "Our DFT code, RPBE relaxation (4 atoms, 3,456 k-points, 4 steps): 10 s on 4 vCPUs (Intel Xeon)"}], "GGAs with dispersion forces": [{"method": "BEEF-vdW", "program": "VASP 6.6.1", "values": {"volume": 17.89, "a": 4.152}}, {"method": "optB86b-vdW", "program": "VASP 6.6.1", "values": {"volume": 16.78, "a": 4.064}}, {"method": "optB88-vdW", "program": "VASP 6.6.1", "values": {"volume": 17.27, "a": 4.103}}, {"method": "PBE+D3", "program": "our DFT code", "values": {"volume": 16.55, "a": 4.045}, "vCPU_hours": 0.049, "longest_run": "Our DFT code, PBE+D3 relaxation (4 atoms, 3,456 k-points, 5 steps): 7 s on 4 vCPUs (AMD EPYC)"}, {"method": "rev-vdW-DF2", "program": "VASP 6.6.1", "values": {"volume": 16.85, "a": 4.07}}, {"method": "revPBE+D3", "program": "our DFT code", "values": {"volume": 16.25, "a": 4.021}, "vCPU_hours": 0.049, "longest_run": "Our DFT code, revPBE+D3 relaxation (4 atoms, 3,456 k-points, 5 steps): 6 s on 4 vCPUs (AMD EPYC)"}, {"method": "rVV10", "program": "VASP 6.6.1", "values": {"volume": 17.79, "a": 4.144}}, {"method": "vdW-DF-cx", "program": "VASP 6.6.1", "values": {"volume": 16.46, "a": 4.038}}, {"method": "vdW-DF2", "program": "VASP 6.6.1", "values": {"volume": 19.52, "a": 4.274}}, {"method": "vdW-DF3-opt2", "program": "VASP 6.6.1", "values": {"volume": 16.79, "a": 4.064}}], "meta-GGAs": [{"method": "LAK", "program": "VASP 6.6.1", "values": {"volume": 18.39, "a": 4.19}}, {"method": "MS2", "program": "VASP 6.6.1", "values": {"volume": 16.27, "a": 4.022}}, {"method": "OFR2", "program": "VASP 6.6.1", "values": {"volume": 16.48, "a": 4.04}}, {"method": "revTPSS", "program": "VASP 6.6.1", "values": {"volume": 16.31, "a": 4.026}}, {"method": "r²SCAN", "program": "our DFT code", "values": {"volume": 16.82, "a": 4.067}, "vCPU_hours": 0.057, "longest_run": "Our DFT code, r²SCAN relaxation (4 atoms, 3,456 k-points, 4 steps): 7 s on 4 vCPUs (AMD EPYC)"}, {"method": "r²SCAN", "program": "VASP 6.6.1", "values": {"volume": 16.84, "a": 4.069}}, {"method": "r²SCAN", "program": "ABINIT 10.8.3", "values": {"volume": 16.91, "a": 4.075}}, {"method": "r²SCAN+D3", "program": "our DFT code", "values": {"volume": 16.51, "a": 4.042}, "vCPU_hours": 0.054, "longest_run": "Our DFT code, r²SCAN+D3 relaxation (4 atoms, 3,456 k-points, 6 steps): 9 s on 4 vCPUs (AMD EPYC)"}, {"method": "r²SCAN+D4", "program": "our DFT code", "values": {"volume": 16.63, "a": 4.052}, "vCPU_hours": 0.056, "longest_run": "Our DFT code, r²SCAN+D4 relaxation (4 atoms, 3,456 k-points, 6 steps): 9 s on 4 vCPUs (AMD EPYC)"}, {"method": "r²SCAN+rVV10", "program": "our DFT code", "values": {"volume": 16.54, "a": 4.044}, "vCPU_hours": 0.081, "longest_run": "Our DFT code, r²SCAN+rVV10 relaxation (4 atoms, 3,456 k-points, 6 steps): 7 s on 16 vCPUs (Intel Xeon)"}, {"method": "r²SCAN-L", "program": "VASP 6.6.1", "values": {"volume": 17.35, "a": 4.109}}, {"method": "SCAN", "program": "VASP 6.6.1", "values": {"volume": 16.46, "a": 4.038}}], "hybrid functionals": [{"method": "B3LYP", "program": "our DFT code", "values": {"volume": 18.05, "a": 4.164}, "vCPU_hours": 1.3, "longest_run": "Our DFT code, B3LYP relaxation (4 atoms, 500 k-points, 6 steps): 2.8 min on 16 vCPUs (Intel Xeon)"}, {"method": "HSE06", "program": "our DFT code", "values": {"volume": 16.87, "a": 4.071}, "vCPU_hours": 1.1, "longest_run": "Our DFT code, HSE06 single point (4 atoms, 500 k-points, spin-polarised): 95 s on 16 vCPUs (Intel Xeon)"}, {"method": "HSE06", "program": "VASP 6.6.1", "values": {"volume": 16.77, "a": 4.063}}, {"method": "HSE06+D3", "program": "our DFT code", "values": {"volume": 16.01, "a": 4}, "vCPU_hours": 0.92, "longest_run": "Our DFT code, HSE06+D3 relaxation (4 atoms, 500 k-points, 5 steps): 96 s on 16 vCPUs (Intel Xeon)"}, {"method": "HSEsol", "program": "our DFT code", "values": {"volume": 16.29, "a": 4.024}, "vCPU_hours": 1.0, "longest_run": "Our DFT code, HSEsol relaxation (4 atoms, 500 k-points, 5 steps): 1.9 min on 16 vCPUs (Intel Xeon)"}, {"method": "PBE0", "program": "our DFT code", "values": {"volume": 16.92, "a": 4.075}, "vCPU_hours": 1.2, "longest_run": "Our DFT code, PBE0 relaxation (4 atoms, 500 k-points, 4 steps): 98 s on 16 vCPUs (Intel Xeon)"}, {"method": "r²SCAN0", "program": "our DFT code", "values": {"volume": 16.73, "a": 4.06}, "vCPU_hours": 1.3, "longest_run": "Our DFT code, r²SCAN0 relaxation (4 atoms, 500 k-points, 4 steps): 1.8 min on 16 vCPUs (Intel Xeon)"}, {"method": "r²SCANh", "program": "our DFT code", "values": {"volume": 16.78, "a": 4.064}, "vCPU_hours": 0.83, "longest_run": "Our DFT code, r²SCANh relaxation (4 atoms, 500 k-points, 4 steps): 96 s on 16 vCPUs (Intel Xeon)"}]}}